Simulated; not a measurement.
{"material": "amorphous Al₆₃Sc₂₃Si₁₄ oxynitride with 50% N", "nominal_atomic_percent": {"Al": 27.93, "N": 27.84, "O": 27.84, "Sc": 10.2, "Si": 6.21}, "how_its_cells_were_made": "The learned potential PET-MAD-S 1.6 cooled 6 melts of about 97 atoms (starting temperature 3400 to 3800 K) at 74 to 84 K/ps, with its pressure corrected to DFT's, to 45% of their starting temperature, and then to 300 K in a few ps. VASP, in r²SCAN+rVV10 without spin, then relaxed each glass's atoms and volume at 0 K. Springs kept the hot anions from pairing. So fast a quench leaves more disorder than a real glass has, and the composition may really crystallise or unmix.", "cell": "Number 6 of 6. One cell's values scatter about the glass's.", "atoms_in_the_cell": {"Al": 28, "N": 28, "O": 27, "Sc": 10, "Si": 6}, "structure": {"method": "A learned potential's quench, last relaxed in r²SCAN+rVV10 by our DFT code.", "cubic_cell_side_angstrom": 10.464, "positions_angstrom": {"Al": [[5.8, 9.56, 5.24], [8.09, 0.39, 7.4], [2.61, 0.23, 2.96], [3.38, 5.92, 9.26], [9.12, 7.93, 8.33], [10.13, 0.85, 3.93], [4.19, 8.0, 3.74], [4.48, 7.21, 6.63], [2.37, 6.2, 2.01], [2.05, 8.43, 8.31], [2.92, 1.38, 10.46], [6.69, 3.49, 1.04], [4.97, 6.4, 1.22], [0.64, 7.3, 0.41], [7.32, 4.19, 4.42], [7.59, 5.79, 6.88], [0.13, 10.24, 9.55], [1.23, 4.2, 0.32], [9.12, 5.19, 9.84], [7.39, 9.96, 9.97], [3.15, 9.88, 5.86], [5.25, 0.72, 2.02], [4.84, 4.27, 7.15], [4.77, 10.07, 8.21], [4.33, 5.21, 4.28], [0.21, 9.83, 6.52], [8.27, 0.69, 1.63], [1.13, 8.65, 3.64]], "N": [[2.02, 5.92, 0.11], [8.49, 0.21, 3.39], [3.53, 0.17, 1.36], [3.75, 7.4, 2.07], [1.25, 8.79, 10.02], [1.9, 9.89, 7.17], [6.6, 7.06, 1.54], [6.51, 0.34, 8.52], [3.24, 4.72, 2.82], [8.62, 7.27, 6.54], [5.57, 0.41, 3.87], [0.03, 8.51, 5.13], [0.88, 7.32, 2.34], [8.38, 2.53, 1.51], [6.09, 5.39, 3.83], [2.59, 3.0, 0.86], [4.11, 1.36, 8.97], [4.69, 9.05, 6.59], [3.88, 4.03, 5.6], [0.51, 5.67, 5.36], [5.28, 2.57, 2.06], [7.38, 10.37, 5.77], [6.07, 8.12, 4.17], [2.89, 9.27, 4.13], [9.04, 0.31, 10.46], [9.54, 9.75, 7.97], [10.25, 2.64, 3.8], [0.27, 4.44, 1.9]], "O": [[5.72, 5.91, 7.01], [6.66, 2.59, 9.92], [8.79, 2.03, 7.72], [8.15, 4.41, 5.95], [3.7, 1.09, 6.13], [8.03, 5.56, 8.53], [8.4, 7.1, 3.55], [0.47, 7.4, 7.64], [3.74, 9.03, 9.13], [1.18, 3.12, 6.89], [6.63, 0.04, 1.07], [0.84, 10.35, 2.98], [7.57, 8.35, 9.27], [6.98, 2.47, 4.58], [7.77, 4.81, 0.42], [9.62, 6.87, 10.02], [3.78, 6.76, 5.02], [5.03, 4.65, 0.8], [2.85, 1.8, 3.66], [3.48, 4.47, 8.28], [4.82, 6.73, 9.91], [1.38, 1.11, 9.5], [10.29, 3.88, 9.69], [10.29, 0.86, 5.69], [5.83, 2.91, 7.48], [3.04, 6.92, 7.73], [8.56, 4.56, 3.25]], "Sc": [[2.11, 4.85, 6.52], [2.34, 1.54, 7.64], [8.81, 2.34, 9.77], [1.67, 3.29, 3.08], [8.35, 8.64, 4.82], [9.79, 2.92, 6.13], [10.06, 5.97, 3.41], [4.55, 2.18, 4.7], [6.92, 6.64, 10.07], [3.19, 8.79, 0.51]], "Si": [[7.2, 0.87, 4.33], [5.74, 1.91, 8.75], [9.44, 3.42, 2.49], [4.03, 3.64, 1.64], [6.78, 6.87, 3.2], [10.32, 7.05, 6.13]]}}, "density": {"method": "The volume that VASP's r²SCAN+rVV10 gave after the learned potential's quench.", "known_error": "It was 4% from the measured density (root mean square) in 45 oxide glasses and dense films.", "g_per_cm3": 3.18}, "thermal_conductivity": {"method": "Calculated by the harmonic theory of Allen and Feldman, in r²SCAN+rVV10 without spin, by our plane-wave PAW DFT code. That relaxed the cell's atoms again at its volume, to 0.003 eV/Å, and found its force constants by perturbation theory, at 500 eV and Γ. They were interpolated to 4×4×4 wavevectors, with the long-ranged forces of the Born charges. A mode's diffusivity sums its couplings to the others by the heat flux, and we gave that sum's delta function a Gaussian's standard deviation of 1.5 meV, which is four spacings of the lower half of the modes. The modes have Bose–Einstein statistics, and the structure is frozen at every temperature. Anharmonicity, the long free paths of sound waves, any electrons' heat and a film's interfaces are left out.", "known_error": "It usually reads low, and it failed its check on films. For about 55 bulk oxide glasses at room temperature, it gave a median 0.8 of the measured value, and 0.65 to 1.1 for eight in ten. About a quarter of those were measured as diffusivities, which we multiplied by our own heat capacities. For 19 oxide and nitride films the median was 0.8 too, but that range was 0.5 to 1.6, and it predicted the changes between one laboratory's films no better than assuming none. In–Zn and In–Ga–Zn oxides read 0.45 to 0.75, and no oxide of Hf or Zr could be checked. Other temperatures are nearly unchecked, and the cold values can be much lower still, as Si₃N₄'s was at 100 K.", "cautions": ["Some of these results are doubtful; see the notes after them."], "at_300_k_w_per_m_k": 1.31, "along_x_y_and_z_at_300_k_w_per_m_k": [1.38, 1.28, 1.26], "by_temperature_w_per_m_k": {"100 K": 0.516, "150 K": 0.81, "200 K": 1.03, "250 K": 1.19, "300 K": 1.31, "400 K": 1.46, "500 K": 1.55, "600 K": 1.6}, "notes_on_the_results": {"cautions": ["In this cell, halving or doubling the Gaussian changes the value at 100 K by 12%."]}}, "dielectric_response": {"method": "Perturbation theory in r²SCAN+rVV10 by our DFT code, on a shifted 2×2×2 mesh, with the ions' part from the harmonic modes at Γ. One soft mode can dominate that part in a cell.", "known_error": "These weren't themselves checked against measurements. In 356 oxide cells both constants were a median 2% above those of a method in VASP, whose static constant erred by about 25% against measured oxides. That one was 1.6 to 1.8 times too high for five of nine films with much La or Zr, and only 0.4 to 0.6 of the four highest measured constants, those of Nb₂O₅, SrTa₂O₆, LaLuO₃ and a bismuth borate.", "electronic_dielectric_constant": 3.94, "static_dielectric_constant": 10.8, "mean_born_charges_e": {"Al": 2.67, "N": -2.49, "O": -2.16, "Sc": 3.52, "Si": 3.0}}, "run_times": ["r²SCAN+rVV10 relaxation, perturbation theory with a field and Allen–Feldman sums in our DFT code (99 atoms): 405 s on 16 vCPUs (AMD EPYC)."]}